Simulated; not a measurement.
{"formula": "CuRhO2", "space_group": "R-3m", "property": "point defect", "of": {"defect": "Dy on Cu's site"}, "method": {"name": "HSE06 supercell at one k-point, with the atoms held where r²SCAN left them after a search in PBEsol, and corrected for its size, with the 4f electrons of Dy held in the core, as many as Dy³⁺ has", "program": "VASP 6.6.1, with our DFT code for the band gap and the permittivities, and pydefect 0.10.1 for the correction", "known_error": "This sort of defect wasn't checked systematically, but donors' levels deeper than 0.1 eV were 0.3 eV from measured ones on average, and anion vacancies' 0.5 eV; any level at which the 4f shell of Dy gains or loses an electron is missing, and so is any charge that needs one."}, "notes": ["Charges from +2 to 0 were calculated, in a supercell of 72 atoms whose images lie 9.6 Å apart. There, at one mean-value k-point, away from Γ, VASP relaxed seven defect structures with PBEsol, and then, with r²SCAN, the best at each charge that the defect held. A relaxation stops, often at its first step in the second functional, once it is predicted to gain under 4 meV more in the first or 8 meV in the second, and that gain is counted. One that runs out of steps may have up to 50 meV left. The size correction (after Kumagai and Oba) uses a static permittivity of 9.2 to 12.3 by axis.", "Only the nearest neighbours are listed, so longer bonds may be left out.", "A shallow level's depth isn't the hybrid's own, since the model takes its mass and permittivity from the study in r²SCAN.", "The remaining notes are on the crystal's structure and ground state.", "r²SCAN puts Cu's and Ag's filled d levels too high, so such a compound's gap is typically 0.8 to 1.5 eV too narrow, and can close."], "caution": "Some of these results are doubtful; see the notes after them.", "structure": {"cell": {"a": 3.085, "c": 17.024}, "sites": [["Cu", "3a", 0, 0, 0], ["Rh", "3b", 0, 0, 0.5], ["O", "6c", 0, 0, 0.1072]], "relaxed_in": "r²SCAN", "starting_structure": "a measured one from the Crystallography Open Database"}, "values": {"host_band_gap_eV": 2.25, "stable_charges": [2, 1, 0], "further_charges_may_be_stable": true, "transition_levels": [{"charges": "+2/+1", "above_valence_band_eV": 2.0, "below_conduction_band_eV": 0.25, "kind": "shallow donor"}, {"charges": "+1/0", "above_valence_band_eV": 2.19, "below_conduction_band_eV": 0.06, "kind": "shallow donor"}]}, "ground_state": {"method": "r²SCAN", "program": "our DFT code", "energy_above_hull_meV_per_atom": 0, "magnetic_order": "none"}, "notes_on_the_results": {"notes": ["VASP then ran HSE06 on two of the defect's structures and on the perfect cell, with the atoms held. Those are the states that were stable in r²SCAN or might become so, and the hybrid hasn't tested any other charge. The valence-band top is the perfect cell's highest level, moved by r²SCAN's step from its k-point to the true top, and the gap of 2.3 eV is HSE06's by our DFT code.", "As the Fermi level rises through the gap, the defect's charge goes from +2 to +1, then 0. (+2/+1) is shallow: no deeper state of its electron was found, and a hydrogen-like model with a calculated band mass of 0.57 free-electron masses binds it by roughly 0.25 eV. (+1/0) is shallow: no deeper state of its electron was found, and a hydrogen-like model with a calculated band mass of 0.57 free-electron masses binds it by roughly 0.062 eV. No negative state was found to be stable in the gap.", "Counting from the valence-band top, the study from r²SCAN's energies, in the same gap, has (+2/+1) shallow, about 0.25 eV from the conduction-band bottom by a hydrogen-like model; (+1/0) shallow, about 0.062 eV from the conduction-band bottom by a hydrogen-like model.", "At a charge of +2, it has 2 O at 2.10 to 2.14 Å, where Cu had 2 O at 1.83 Å, and lies 1.1 Å off the site.", "In HSE06 some of the charge is in a band at a charge of +1, so that state is left out.", "The 4f electrons of Dy are held in the core, so any band edge, level or trapping that they would bring is left out. This method can miss carriers that trap themselves on low-spin Co in its oxides, so it may miss one on Rh here, and a shallow level may in truth be deep. No run was made at a negative charge, since the search stops where PBEsol shows no level of the defect's own for more electrons, so such a state isn't ruled out.", "These further numbers aren't settled. A state at a charge of +1 isn't counted, since some of the charge is in a band. If it is counted, then by HSE06's own states, at +2 and +1, (+2/+1) lies 0.41 eV below the conduction-band bottom. The energy of so spread an electron depends on the cell. At its one k-point, the perfect crystal's lowest empty level lies 0.29 eV above the conduction-band bottom, and the electron gains up to 0.16 eV by exchange with itself."]}, "run_times": {"this_property": ["Our DFT code, r²SCAN single point (4 atoms, 256 k-points): 4 s on 4 vCPUs (AMD EPYC).", "Our DFT code, HSE06 single point with band energies (4 atoms, 432 k-points, bands at 4 k-points): 44 s on 16 vCPUs (AMD EPYC).", "Our DFT code, r²SCAN single point with band energies (4 atoms, 400 k-points, bands at 4 k-points): 6 s on 4 vCPUs (AMD EPYC).", "Our DFT code, r²SCAN DFPT Γ-point phonons, permittivity and Born charges with their ground state (4 atoms, 500 k-points, further k-points of its own for the field's response): 29 s on 4 vCPUs (Intel Xeon Platinum 8488C).", "pydefect, finite-size charge corrections, 8 runs: 2 to 3 s each on 4 vCPUs (AMD EPYC), summing to 17 s.", "Its runs, timed or not, include those on the perfect crystal, and the semilocal search for the defect's structures."]}}